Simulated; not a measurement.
{"formula": "Na2ZnO2", "space_group": "P2_1/c", "property": "electric field gradients and quadrupole couplings", "method": {"name": "r²SCAN", "program": "dft", "known_error": "In our tests on 74 crystals, 83 quadrupole couplings of various elements lay typically 10% from the measured ones, and within 25% four times in five, though small ones can be far off."}, "notes": ["The gradients are for atoms at rest. Vzz is the tensor's principal value of largest size. A coupling is the size of eQVzz/h, for the isotope's tabulated quadrupole moment Q (Stone, IAEA, INDC(NDS)-0833, 2021). A site's number counts its element's sites in the structure's order.", "The remaining notes are on the crystal's structure and ground state.", "The gap of an oxide of Zn, Cd, In or tetravalent Sn in r²SCAN is often half the real one."], "caution": "The crystal's structure or ground state is in some doubt; see the notes after the results.", "structure": {"cell": {"a": 7.701, "b": 5.951, "c": 5.67, "beta": 95.09}, "sites": [["Na", "4e", 0.0271, 0.2422, 0.0082], ["Na", "4e", 0.3256, 0.6472, 0.9333], ["Zn", "4e", 0.3647, 0.108, 0.8566], ["O", "4e", 0.1489, 0.5345, 0.2529], ["O", "4e", 0.4395, 0.1208, 0.2017]], "relaxed_in": "r²SCAN", "starting_structure": "a calculated one from the Materials Project"}, "values": {"sites": {"Na1": {"Vzz_1e21_V_per_m2": -0.88, "asymmetry": 0.56, "Vzz_axis": "at 73° to its shortest bond (to O)", "isotope": "23Na", "quadrupole_coupling_size_MHz": 2.21, "highest_NQR_line_MHz": 1.16}, "Na2": {"Vzz_1e21_V_per_m2": 1.3, "asymmetry": 0.74, "Vzz_axis": "at 73° to its shortest bond (to O)", "isotope": "23Na", "quadrupole_coupling_size_MHz": 3.27, "highest_NQR_line_MHz": 1.78}, "Zn": {"Vzz_1e21_V_per_m2": 7.51, "asymmetry": 0.73, "isotope": "67Zn", "quadrupole_coupling_size_MHz": 22.1, "highest_NQR_line_MHz": 6.13}, "O1": {"Vzz_1e21_V_per_m2": 5.0, "asymmetry": 0.11, "isotope": "17O", "quadrupole_coupling_size_MHz": 3.09, "highest_NQR_line_MHz": 0.926}, "O2": {"Vzz_1e21_V_per_m2": -5.58, "asymmetry": 0.65, "isotope": "17O", "quadrupole_coupling_size_MHz": 3.46, "highest_NQR_line_MHz": 0.969}}}, "ground_state": {"method": "r²SCAN", "program": "dft", "energy_above_hull_meV_per_atom": 0, "magnetic_order": "none"}, "notes_on_the_results": {"notes": ["The remaining notes are on the crystal's structure and ground state.", "Learned potentials relaxed some other structures of this formula and put them higher, and DFT didn't calculate them, so one may still be lower."]}, "run_times": {"this_property": ["r²SCAN single point with electric field gradients (20 atoms, 160 k-points): 12 s on 16 vCPUs (AMD EPYC)."]}}